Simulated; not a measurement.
{"formula": "TiPt2Zn2Ga", "space_group": "Pmc2_1", "property": "orbital make-up of the electronic states", "method": {"name": "r²SCAN, with Löwdin's projections of the states", "program": "our DFT code", "known_error": "In our tests on 61 crystals, our DFT code and VASP agreed within 0.05 eV on a centre and 1 point on a share nine times in ten, but another choice of orbitals often changes a share by 10 to 60% of itself, and typically moves a centre by 0.1 eV, or by 0.3 for an early metal's d and 0.7 for a metal's p."}, "notes": ["Our DFT code projects the states on free atoms' orbitals, made orthogonal by Löwdin's method, and our own script averages over energy, so counts and shares are approximate.", "A shell's centre is the mean energy of the middle 80% of its filled states, over all its element's atoms, and its marks are the means around their 10% and 90% points. Its count includes its share of the bonds, so a formally empty shell has one too.", "In our tests against measurement (in arXiv:1505.05245 and arXiv:2007.11150), r²SCAN put the d states of Zn and Cd 1.6 to 3.2 eV too high.", "Energies are from the Fermi level, and states are counted down to −12 eV, or −17 for Ti 3d, Zn 3d, Ga 4s and Ga 4p. A shell may have gaps between its marks, so its centre is a mean and needn't be a level. Weight in a distant band can pull a mark far out, and the centre too.", "Densities of states are of both spins, and are converged to about 5%, except beside narrow peaks and in dips. Those at the Fermi level are averaged over about 0.1 eV, so beside a steep edge they take in its tail.", "The rest of the states lies in shells that aren't named, such as most elements' outer s, or in no orbital, as between the atoms. Most metals' empty p shells aren't projected on, so their neighbours' counts and shares take in part of that weight.", "These states are calculated without spin–orbit coupling, which would split Pt 5d."], "values": {"filled_shells": {"Ti 3d": {"electrons_per_atom": 2.9, "centre_eV": -2.24, "lower_mark_eV": -5.6, "upper_mark_eV": -0.3}, "Pt 5d": {"electrons_per_atom": 9.1, "centre_eV": -4.03, "lower_mark_eV": -6.0, "upper_mark_eV": -2.4}, "Zn 3d": {"electrons_per_atom": 10.0, "centre_eV": -7.52, "lower_mark_eV": -7.9, "upper_mark_eV": -6.7}, "Ga 4s": {"electrons_per_atom": 1.3, "centre_eV": -7.44, "lower_mark_eV": -9.9, "upper_mark_eV": -1.8}, "Ga 4p": {"electrons_per_atom": 2.8, "centre_eV": -4.14, "lower_mark_eV": -7.6, "upper_mark_eV": -0.7}}, "states_at_the_fermi_level_per_eV_per_atom": 0.3, "mean_states_per_eV_per_atom_in_ranges_from_the_fermi_level": {"−1.5 to 0 eV": 0.44, "−0.3 to 0 eV": 0.36, "0 to 0.3 eV": 0.25, "0 to 1.5 eV": 0.63}, "shares_at_the_fermi_level_percent": {"Ti 3d": 46, "Pt 5d": 16, "Ga 4p": 13, "Ga 4s": 3, "Zn 3d": 1, "the rest": 23}, "states_at_the_fermi_level_per_eV_per_atom_of_its_element": {"Ti 3d": 0.83, "Pt 5d": 0.14, "Zn 3d": 0.007, "Ga 4s": 0.046, "Ga 4p": 0.23}}, "structure": {"cell": {"a": 4.111, "b": 7.933, "c": 5.648}, "sites": [["Ti", "2a", 0, 0.101, 0], ["Pt", "2a", 0, 0.404, 0.1834], ["Pt", "2b", 0.5, 0.0747, 0.6927], ["Zn", "2a", 0, 0.2762, 0.5987], ["Zn", "2b", 0.5, 0.3982, 0.8639], ["Ga", "2b", 0.5, 0.2365, 0.3034]], "relaxed_in": "r²SCAN", "starting_structure": "a calculated one from the Alexandria database"}, "ground_state": {"method": "r²SCAN", "program": "our DFT code", "energy_above_hull_meV_per_atom": 82, "magnetic_order": "none"}, "notes_on_the_results": {"notes": ["Within 1.5 eV of the Fermi level the density of states, per eV and atom and averaged over about 0.1 eV, is highest (1.08) at +0.95 eV. Within 1.5 eV of the Fermi level it is lowest (0.24) at +0.20 eV."]}, "run_times": {"this_property": ["Our DFT code, r²SCAN single point with density of states (12 atoms, 315 k-points, 1,728-point k-mesh for the density of states): 1.7 min on 16 vCPUs (Intel Xeon)."]}}